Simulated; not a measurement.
{"formula": "SrFe2Al9", "space_group": "P6/mmm", "property": "altermagnetism and spin splitting", "method": {"name": "r²SCAN", "program": "dft", "known_error": "Its classing of a given order agreed with a second analysis for all 137 antiferromagnets in our tests, so it is as sure as the calculated order and structure."}, "notes": ["In the calculated order, spins are opposed in all of the Fe–Fe pairs at 3.88 Å and in none at 4.59 Å. The real crystal's pattern can be another.", "The remaining notes are on the crystal's structure and ground state.", "r²SCAN can give a metal moments that are too large, or that the real one lacks, and can choose the wrong order."], "values": {"is_altermagnet": false, "largest_spin_moment_within_a_sphere_μB": 1.11}, "structure": {"cell": {"a": 7.952, "c": 3.877}, "sites": [["Sr", "1a", 0, 0, 0], ["Fe", "2c", "1/3", "2/3", 0], ["Al", "3f", 0.5, 0, 0], ["Al", "6m", 0.2152, 0.4304, 0.5]], "relaxed_in": "r²SCAN", "starting_structure": "a calculated one, made by putting other elements into a structure from the Materials Project or the Crystallography Open Database and relaxing it with the learned potential PET-OMat"}, "ground_state": {"method": "r²SCAN", "program": "dft", "energy_above_hull_meV_per_atom": 0, "magnetic_order": "antiferromagnetic"}, "notes_on_the_results": {"notes": ["It isn't an altermagnet, since a translation takes one spin's atoms to the other's, which makes the two spins' bands the same at every k-point. None of the orders that were searched is one."]}}